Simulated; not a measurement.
{"series": "A molecule breaks one of a surface atom's bonds (the etchant: HF; the proton's relay: NH₃; the surface: amorphous Si₂N₂O with 1.7 NH₂, 3.4 OH and 3.4 NH per nm²; the site: 1; the atom's end groups: F₂; the atom's bonds to the solid: 2; the earlier steps: 1 × HF; the kind of bond: one to the solid)", "what_changes": "the bond", "about": "These values are gathered from the members' own records, and the series may have further members that aren't given here. A pair of members is compared in the methods that have both. The methods disagree on it if two put it in opposite orders, each by more than any stated margin, and it's otherwise too close to tell if one is within that margin. Signs are counted likewise. A percentage is null where the mean size is within the margin. Agreement between methods doesn't show that they're right.", "quantities": [{"quantity": "the barrier from the lowest earlier minimum on the surface to the saddle, in eV", "methods_and_checks": ["Plane-wave PAW DFT on slabs in VASP 6.6.1, with no zero-point terms. A learned potential proposed the structures, r²SCAN+rVV10 converged them, and any other method is a single point on those. Where 17 saddles from the same search were set against experiments, mostly for small molecules on silicon and metals, r²SCAN+rVV10's energy from the gas was off by 0.38 eV on average (70% of their mean size), and too low in 16. Against seven measured activation energies of eliminations from silanes, halodisilanes and germanes in the gas, r²SCAN+rVV10 with zero-point terms was off by 0.18 eV on average (8%), and missed our mark on the changes between like reactions (0.28 eV off, or about 100% of their mean size). On those molecules ωB97M-V (7%) and CCSD(T) (5%) met our marks. The highest step of one atom's removal didn't predict the measured activation energies of eight whole etches of Si and SiO₂, and missed our mark. Three of those, all by halogens or their atoms, had a stage for which no path to a stable product was found, and the other five were off by 0.8 eV on average (about 80%). These checks, and any counts of repeated searches, are from calculations in our DFT code, another code. The quickest 26 of 28 steps that were searched afresh in both codes had the same sort of outcome, though in one a search found only a part of the path. Their r²SCAN+rVV10 barriers and other energies differed by a mean 0.018 eV (under 2%), and by at most 0.05 eV but for two reaction energies (0.13 and 0.28 eV), whose searches probably found different products. The other 2 weren't compared. RPBE has no dispersion term, so can put a state that dispersion binds, as it does a large adsorbed molecule, far too high. The methods' agreement is therefore also counted without it."], "members": [{"member": "to *NH (a back bond)", "note": "Its own record lists a doubt. The bond may stay as a dative one, so this is an addition across it. In its adsorbed complex a proton is shared or has passed to a base. The path's start lies 0.61 eV above the adsorbed complex. No path up to it was converged, so a higher saddle may lie there. A proton is held on the way by the surface's own N, so the surface helps this path as a base or a relay would. The relay gives its proton to a neighbouring NH₂, which delivers it at the highest saddle, without the relay. ", "r²SCAN+rVV10": 0.77, "HSE06-D3(BJ)": 0.83, "rev-vdW-DF2": 0.82, "RPBE": 0.86}, {"member": "to *O (a back bond)", "note": "Its own record lists a doubt. It counts from an adsorbed form off the path, in which one gas lies 6.8 Å from the nearest of the surface's reacting atoms, and 0.61 eV of it in r²SCAN+rVV10 is only the rise from there to the path's start. In its adsorbed complex a proton is shared or has passed to a base. The path's start lies 0.61 eV above the adsorbed complex. No path up to it was converged, so a higher saddle may lie there. A proton is held on the way by the surface's own N, so the surface helps this path as a base or a relay would. The relay gives its proton to a neighbouring NH₂, which delivers it at the highest saddle, without the relay. ", "r²SCAN+rVV10": 1.21, "HSE06-D3(BJ)": 1.29, "rev-vdW-DF2": 1.24, "RPBE": 1.3}], "agreement": {"margin": 0.03, "all methods but RPBE": {"on_each_member's_sign": {"agree": 2, "disagree": 0}, "on_each_pair's_order": {"agree": 1, "disagree": 0}}, "all methods": {"on_each_member's_sign": {"agree": 2, "disagree": 0}, "on_each_pair's_order": {"agree": 1, "disagree": 0}}, "HSE06-D3(BJ) against r²SCAN+rVV10": {"on_each_member's_sign": {"agree": 2, "disagree": 0}, "on_each_pair's_order": {"agree": 1, "disagree": 0}, "mean_difference": 0.07, "mean_absolute_difference_as_percent_of_the_mean_size": 7.1, "mean_absolute_difference_in_changes_between_members_as_percent_of_their_mean_size": 4.5}, "rev-vdW-DF2 against r²SCAN+rVV10": {"on_each_member's_sign": {"agree": 2, "disagree": 0}, "on_each_pair's_order": {"agree": 1, "disagree": 0}, "mean_difference": 0.04, "mean_absolute_difference_as_percent_of_the_mean_size": 4.0, "mean_absolute_difference_in_changes_between_members_as_percent_of_their_mean_size": 4.5}, "RPBE against r²SCAN+rVV10": {"on_each_member's_sign": {"agree": 2, "disagree": 0}, "on_each_pair's_order": {"agree": 1, "disagree": 0}, "mean_difference": 0.09, "mean_absolute_difference_as_percent_of_the_mean_size": 9.1, "mean_absolute_difference_in_changes_between_members_as_percent_of_their_mean_size": 0.0}}}, {"quantity": "the largest rise on the whole way from the reactants to the products, any desorption included, in eV", "methods_and_checks": ["Plane-wave PAW DFT on slabs in VASP 6.6.1, with no zero-point terms. A learned potential proposed the structures, r²SCAN+rVV10 converged them, and any other method is a single point on those. Where 17 saddles from the same search were set against experiments, mostly for small molecules on silicon and metals, r²SCAN+rVV10's energy from the gas was off by 0.38 eV on average (70% of their mean size), and too low in 16. Against seven measured activation energies of eliminations from silanes, halodisilanes and germanes in the gas, r²SCAN+rVV10 with zero-point terms was off by 0.18 eV on average (8%), and missed our mark on the changes between like reactions (0.28 eV off, or about 100% of their mean size). On those molecules ωB97M-V (7%) and CCSD(T) (5%) met our marks. The highest step of one atom's removal didn't predict the measured activation energies of eight whole etches of Si and SiO₂, and missed our mark. Three of those, all by halogens or their atoms, had a stage for which no path to a stable product was found, and the other five were off by 0.8 eV on average (about 80%). These checks, and any counts of repeated searches, are from calculations in our DFT code, another code. The quickest 26 of 28 steps that were searched afresh in both codes had the same sort of outcome, though in one a search found only a part of the path. Their r²SCAN+rVV10 barriers and other energies differed by a mean 0.018 eV (under 2%), and by at most 0.05 eV but for two reaction energies (0.13 and 0.28 eV), whose searches probably found different products. The other 2 weren't compared. RPBE has no dispersion term, so can put a state that dispersion binds, as it does a large adsorbed molecule, far too high. The methods' agreement is therefore also counted without it."], "members": [{"member": "to *NH (a back bond)", "note": "Its own record lists a doubt. The bond may stay as a dative one, so this is an addition across it. In its adsorbed complex a proton is shared or has passed to a base. It includes the relay's own desorption. A proton is held on the way by the surface's own N, so the surface helps this path as a base or a relay would. The relay gives its proton to a neighbouring NH₂, which delivers it at the highest saddle, without the relay. ", "r²SCAN+rVV10": 1.2, "HSE06-D3(BJ)": 1.23, "rev-vdW-DF2": 1.22, "RPBE": 0.95}, {"member": "to *O (a back bond)", "note": "Its own record lists a doubt. It counts from an adsorbed form off the path, in which one gas lies 6.8 Å from the nearest of the surface's reacting atoms, and 0.61 eV of it in r²SCAN+rVV10 is only the rise from there to the path's start. In its adsorbed complex a proton is shared or has passed to a base. It includes the relay's own desorption. In r²SCAN+rVV10 its surface after the step lies 0.54 eV above the lowest product found, so a better way to the gas may need up to that much less. A proton is held on the way by the surface's own N, so the surface helps this path as a base or a relay would. The relay gives its proton to a neighbouring NH₂, which delivers it at the highest saddle, without the relay. ", "r²SCAN+rVV10": 1.54, "HSE06-D3(BJ)": 1.57, "rev-vdW-DF2": 1.56, "RPBE": 1.3}], "agreement": {"margin": 0.03, "all methods but RPBE": {"on_each_member's_sign": {"agree": 2, "disagree": 0}, "on_each_pair's_order": {"agree": 1, "disagree": 0}}, "all methods": {"on_each_member's_sign": {"agree": 2, "disagree": 0}, "on_each_pair's_order": {"agree": 1, "disagree": 0}}, "HSE06-D3(BJ) against r²SCAN+rVV10": {"on_each_member's_sign": {"agree": 2, "disagree": 0}, "on_each_pair's_order": {"agree": 1, "disagree": 0}, "mean_difference": 0.03, "mean_absolute_difference_as_percent_of_the_mean_size": 2.2, "mean_absolute_difference_in_changes_between_members_as_percent_of_their_mean_size": 0.0}, "rev-vdW-DF2 against r²SCAN+rVV10": {"on_each_member's_sign": {"agree": 2, "disagree": 0}, "on_each_pair's_order": {"agree": 1, "disagree": 0}, "mean_difference": 0.02, "mean_absolute_difference_as_percent_of_the_mean_size": 1.5, "mean_absolute_difference_in_changes_between_members_as_percent_of_their_mean_size": 0.0}, "RPBE against r²SCAN+rVV10": {"on_each_member's_sign": {"agree": 2, "disagree": 0}, "on_each_pair's_order": {"agree": 1, "disagree": 0}, "mean_difference": -0.245, "mean_absolute_difference_as_percent_of_the_mean_size": 17.9, "mean_absolute_difference_in_changes_between_members_as_percent_of_their_mean_size": 2.9}}}, {"quantity": "the saddle's energy from the gas, in eV", "methods_and_checks": ["Plane-wave PAW DFT on slabs in VASP 6.6.1, with no zero-point terms. A learned potential proposed the structures, r²SCAN+rVV10 converged them, and any other method is a single point on those. Where 17 saddles from the same search were set against experiments, mostly for small molecules on silicon and metals, r²SCAN+rVV10's energy from the gas was off by 0.38 eV on average (70% of their mean size), and too low in 16. Against seven measured activation energies of eliminations from silanes, halodisilanes and germanes in the gas, r²SCAN+rVV10 with zero-point terms was off by 0.18 eV on average (8%), and missed our mark on the changes between like reactions (0.28 eV off, or about 100% of their mean size). On those molecules ωB97M-V (7%) and CCSD(T) (5%) met our marks. The highest step of one atom's removal didn't predict the measured activation energies of eight whole etches of Si and SiO₂, and missed our mark. Three of those, all by halogens or their atoms, had a stage for which no path to a stable product was found, and the other five were off by 0.8 eV on average (about 80%). These checks, and any counts of repeated searches, are from calculations in our DFT code, another code. The quickest 26 of 28 steps that were searched afresh in both codes had the same sort of outcome, though in one a search found only a part of the path. Their r²SCAN+rVV10 barriers and other energies differed by a mean 0.018 eV (under 2%), and by at most 0.05 eV but for two reaction energies (0.13 and 0.28 eV), whose searches probably found different products. The other 2 weren't compared. RPBE has no dispersion term, so can put a state that dispersion binds, as it does a large adsorbed molecule, far too high. The methods' agreement is therefore also counted without it."], "members": [{"member": "to *NH (a back bond)", "note": "Its own record lists a doubt. The bond may stay as a dative one, so this is an addition across it. In its adsorbed complex a proton is shared or has passed to a base. A proton is held on the way by the surface's own N, so the surface helps this path as a base or a relay would. The relay gives its proton to a neighbouring NH₂, which delivers it at the highest saddle, without the relay. ", "r²SCAN+rVV10": -0.97, "HSE06-D3(BJ)": -0.8, "rev-vdW-DF2": -0.89, "RPBE": -0.06}, {"member": "to *O (a back bond)", "note": "Its own record lists a doubt. In its adsorbed complex a proton is shared or has passed to a base. A proton is held on the way by the surface's own N, so the surface helps this path as a base or a relay would. The relay gives its proton to a neighbouring NH₂, which delivers it at the highest saddle, without the relay. ", "r²SCAN+rVV10": -0.53, "HSE06-D3(BJ)": -0.34, "rev-vdW-DF2": -0.47, "RPBE": 0.39}], "agreement": {"margin": 0.03, "all methods but RPBE": {"on_each_member's_sign": {"agree": 2, "disagree": 0}, "on_each_pair's_order": {"agree": 1, "disagree": 0}}, "all methods": {"on_each_member's_sign": {"agree": 1, "disagree": 1}, "on_each_pair's_order": {"agree": 1, "disagree": 0}}, "HSE06-D3(BJ) against r²SCAN+rVV10": {"on_each_member's_sign": {"agree": 2, "disagree": 0}, "on_each_pair's_order": {"agree": 1, "disagree": 0}, "mean_difference": 0.18, "mean_absolute_difference_as_percent_of_the_mean_size": 24.0, "mean_absolute_difference_in_changes_between_members_as_percent_of_their_mean_size": 4.5}, "rev-vdW-DF2 against r²SCAN+rVV10": {"on_each_member's_sign": {"agree": 2, "disagree": 0}, "on_each_pair's_order": {"agree": 1, "disagree": 0}, "mean_difference": 0.07, "mean_absolute_difference_as_percent_of_the_mean_size": 9.3, "mean_absolute_difference_in_changes_between_members_as_percent_of_their_mean_size": 4.5}, "RPBE against r²SCAN+rVV10": {"on_each_member's_sign": {"agree": 1, "disagree": 1}, "on_each_pair's_order": {"agree": 1, "disagree": 0}, "mean_difference": 0.915, "mean_absolute_difference_as_percent_of_the_mean_size": 122.0, "mean_absolute_difference_in_changes_between_members_as_percent_of_their_mean_size": 2.3}}}, {"quantity": "the adsorption energy, in eV", "methods_and_checks": ["Plane-wave PAW DFT on slabs in VASP 6.6.1, with no zero-point terms. A learned potential proposed the structures, r²SCAN+rVV10 converged them, and any other method is a single point on those. Where 17 saddles from the same search were set against experiments, mostly for small molecules on silicon and metals, r²SCAN+rVV10's energy from the gas was off by 0.38 eV on average (70% of their mean size), and too low in 16. Against seven measured activation energies of eliminations from silanes, halodisilanes and germanes in the gas, r²SCAN+rVV10 with zero-point terms was off by 0.18 eV on average (8%), and missed our mark on the changes between like reactions (0.28 eV off, or about 100% of their mean size). On those molecules ωB97M-V (7%) and CCSD(T) (5%) met our marks. The highest step of one atom's removal didn't predict the measured activation energies of eight whole etches of Si and SiO₂, and missed our mark. Three of those, all by halogens or their atoms, had a stage for which no path to a stable product was found, and the other five were off by 0.8 eV on average (about 80%). These checks, and any counts of repeated searches, are from calculations in our DFT code, another code. The quickest 26 of 28 steps that were searched afresh in both codes had the same sort of outcome, though in one a search found only a part of the path. Their r²SCAN+rVV10 barriers and other energies differed by a mean 0.018 eV (under 2%), and by at most 0.05 eV but for two reaction energies (0.13 and 0.28 eV), whose searches probably found different products. The other 2 weren't compared. RPBE has no dispersion term, so can put a state that dispersion binds, as it does a large adsorbed molecule, far too high. The methods' agreement is therefore also counted without it."], "members": [{"member": "to *NH (a back bond)", "note": "Its own record lists a doubt. The bond may stay as a dative one, so this is an addition across it. In its adsorbed complex a proton is shared or has passed to a base.", "r²SCAN+rVV10": -1.74, "HSE06-D3(BJ)": -1.63, "rev-vdW-DF2": -1.71, "RPBE": -0.91}, {"member": "to *O (a back bond)", "note": "Its own record lists a doubt. In its adsorbed complex a proton is shared or has passed to a base.", "r²SCAN+rVV10": -1.74, "HSE06-D3(BJ)": -1.63, "rev-vdW-DF2": -1.71, "RPBE": -0.91}], "agreement": {"margin": 0.03, "all methods but RPBE": {"on_each_member's_sign": {"agree": 2, "disagree": 0}, "on_each_pair's_order": {"agree": 0, "disagree": 0, "too_close_to_tell": 1}}, "all methods": {"on_each_member's_sign": {"agree": 2, "disagree": 0}, "on_each_pair's_order": {"agree": 0, "disagree": 0, "too_close_to_tell": 1}}, "HSE06-D3(BJ) against r²SCAN+rVV10": {"on_each_member's_sign": {"agree": 2, "disagree": 0}, "on_each_pair's_order": {"agree": 0, "disagree": 0, "too_close_to_tell": 1}, "mean_difference": 0.11, "mean_absolute_difference_as_percent_of_the_mean_size": 6.3, "mean_absolute_difference_in_changes_between_members_as_percent_of_their_mean_size": null}, "rev-vdW-DF2 against r²SCAN+rVV10": {"on_each_member's_sign": {"agree": 2, "disagree": 0}, "on_each_pair's_order": {"agree": 0, "disagree": 0, "too_close_to_tell": 1}, "mean_difference": 0.03, "mean_absolute_difference_as_percent_of_the_mean_size": 1.7, "mean_absolute_difference_in_changes_between_members_as_percent_of_their_mean_size": null}, "RPBE against r²SCAN+rVV10": {"on_each_member's_sign": {"agree": 2, "disagree": 0}, "on_each_pair's_order": {"agree": 0, "disagree": 0, "too_close_to_tell": 1}, "mean_difference": 0.83, "mean_absolute_difference_as_percent_of_the_mean_size": 47.7, "mean_absolute_difference_in_changes_between_members_as_percent_of_their_mean_size": null}}}, {"quantity": "the reaction energy, in eV", "methods_and_checks": ["Plane-wave PAW DFT on slabs in VASP 6.6.1, with no zero-point terms. A learned potential proposed the structures, r²SCAN+rVV10 converged them, and any other method is a single point on those. Where 17 saddles from the same search were set against experiments, mostly for small molecules on silicon and metals, r²SCAN+rVV10's energy from the gas was off by 0.38 eV on average (70% of their mean size), and too low in 16. Against seven measured activation energies of eliminations from silanes, halodisilanes and germanes in the gas, r²SCAN+rVV10 with zero-point terms was off by 0.18 eV on average (8%), and missed our mark on the changes between like reactions (0.28 eV off, or about 100% of their mean size). On those molecules ωB97M-V (7%) and CCSD(T) (5%) met our marks. The highest step of one atom's removal didn't predict the measured activation energies of eight whole etches of Si and SiO₂, and missed our mark. Three of those, all by halogens or their atoms, had a stage for which no path to a stable product was found, and the other five were off by 0.8 eV on average (about 80%). These checks, and any counts of repeated searches, are from calculations in our DFT code, another code. The quickest 26 of 28 steps that were searched afresh in both codes had the same sort of outcome, though in one a search found only a part of the path. Their r²SCAN+rVV10 barriers and other energies differed by a mean 0.018 eV (under 2%), and by at most 0.05 eV but for two reaction energies (0.13 and 0.28 eV), whose searches probably found different products. The other 2 weren't compared. RPBE has no dispersion term, so can put a state that dispersion binds, as it does a large adsorbed molecule, far too high. The methods' agreement is therefore also counted without it."], "members": [{"member": "to *NH (a back bond)", "note": "Its own record lists a doubt. The bond may stay as a dative one, so this is an addition across it. In its adsorbed complex a proton is shared or has passed to a base.", "r²SCAN+rVV10": -0.55, "HSE06-D3(BJ)": -0.4, "rev-vdW-DF2": -0.49, "RPBE": 0.04}, {"member": "to *O (a back bond)", "note": "Its own record lists a doubt. In its adsorbed complex a proton is shared or has passed to a base. It's to the lowest product found. The path's own is -0.21 eV in r²SCAN+rVV10.", "r²SCAN+rVV10": -0.74, "HSE06-D3(BJ)": -0.67, "rev-vdW-DF2": -0.73, "RPBE": -0.83}], "agreement": {"margin": 0.03, "all methods but RPBE": {"on_each_member's_sign": {"agree": 2, "disagree": 0}, "on_each_pair's_order": {"agree": 1, "disagree": 0}}, "all methods": {"on_each_member's_sign": {"agree": 1, "disagree": 1}, "on_each_pair's_order": {"agree": 1, "disagree": 0}}, "HSE06-D3(BJ) against r²SCAN+rVV10": {"on_each_member's_sign": {"agree": 2, "disagree": 0}, "on_each_pair's_order": {"agree": 1, "disagree": 0}, "mean_difference": 0.11, "mean_absolute_difference_as_percent_of_the_mean_size": 17.1, "mean_absolute_difference_in_changes_between_members_as_percent_of_their_mean_size": 42.1}, "rev-vdW-DF2 against r²SCAN+rVV10": {"on_each_member's_sign": {"agree": 2, "disagree": 0}, "on_each_pair's_order": {"agree": 1, "disagree": 0}, "mean_difference": 0.035, "mean_absolute_difference_as_percent_of_the_mean_size": 5.4, "mean_absolute_difference_in_changes_between_members_as_percent_of_their_mean_size": 26.3}, "RPBE against r²SCAN+rVV10": {"on_each_member's_sign": {"agree": 1, "disagree": 1}, "on_each_pair's_order": {"agree": 1, "disagree": 0}, "mean_difference": 0.25, "mean_absolute_difference_as_percent_of_the_mean_size": 52.7, "mean_absolute_difference_in_changes_between_members_as_percent_of_their_mean_size": 357.9}}}]}